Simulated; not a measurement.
{"formula": "RbAgTe", "space_group": "Pmma", "property": "electric field gradients and quadrupole couplings", "method": {"name": "r²SCAN+rVV10", "program": "dft", "known_error": "In our tests on 74 crystals, 83 quadrupole couplings of various elements lay typically 10% from the measured ones, and within 25% four times in five, though small ones can be far off."}, "notes": ["The gradients are for atoms at rest. Vzz is the tensor's principal value of largest size. A coupling is the size of eQVzz/h, for the isotope's tabulated quadrupole moment Q (Stone, IAEA, INDC(NDS)-0833, 2021).", "Spin–orbit coupling is left out, which can move the gradients at and beside Te. In our tests it moved some heavy elements' by next to nothing, and Bi's in Bi₂Se₃ by over half.", "The remaining notes are on the crystal's structure and ground state.", "r²SCAN+rVV10 puts Cu's and Ag's filled d levels too high, so such a compound's gap is typically 0.6 to 1.1 eV too narrow, and can close."], "caution": "Some of these results are doubtful; see the notes after them.", "structure": {"cell": {"a": 5.733, "b": 4.947, "c": 7.642}, "sites": [["Rb", "2e", 0.25, 0, 0.3156], ["Ag", "2b", 0, 0.5, 0], ["Te", "2f", 0.25, 0.5, 0.708]], "relaxed_in": "r²SCAN+rVV10", "starting_structure": "a calculated one, made by putting other elements into a structure from the Materials Project or the Crystallography Open Database and relaxing it with the learned potential PET-OMat"}, "values": {"sites": {"Rb": {"Vzz_1e21_V_per_m2": 3.65, "asymmetry": 0.21, "Vzz_axis": "along c", "isotope": "87Rb", "quadrupole_coupling_size_MHz": 11.8, "highest_NQR_line_MHz": 5.93}, "Ag": {"Vzz_1e21_V_per_m2": -18.7, "asymmetry": 0.18}, "Te": {"Vzz_1e21_V_per_m2": -26.7, "asymmetry": 0.88}}}, "ground_state": {"method": "r²SCAN+rVV10", "program": "dft", "energy_above_hull_meV_per_atom": 66, "magnetic_order": "none"}, "notes_on_the_results": {"notes": ["Where the asymmetry is near 1, Vzz's sign and axis say little.", "The remaining notes are on the crystal's structure and ground state.", "The crystal lies 66 meV per atom above another structure of this formula, one from OQMD in space group P6_3/mmc."]}, "run_times": {"this_property": ["r²SCAN+rVV10 single point with electric field gradients (6 atoms, 180 k-points): 23 s on 4 vCPUs (Intel Xeon)."]}}